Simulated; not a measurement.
{"formula": "Y2RhTe", "space_group": "R3m", "property": "plasma frequency and Fermi velocity", "method": {"name": "r²SCAN+rVV10", "program": "The DFT code and BoltzTraP2 26.3.1", "known_error": "In our tests on 28 metals, its plasma frequencies missed the measured ones by 13% in the median and were mostly too high, most of all in the magnets Fe and FeSn, at 1.7 and 2.6 times the measured."}, "notes": ["BoltzTraP2 interpolated the bands from 213 irreducible k-points. The sums over the Fermi surface are at 300 K, without spin–orbit coupling. The plasma frequency is Drude's, unscreened. All electrons are taken to have one mean free path λ, which isn't calculated. Correlations that make electrons heavier are left out."], "values": {"plasma_frequency_eV": 3.26, "rms_fermi_velocity_1e5_m_per_s": 4.1, "resistivity_times_mean_free_path_1e-16_ohm_m2": 20.7, "lowest_plasma_frequency_eV": 3.06, "highest_plasma_frequency_eV": 3.35, "resistivity_times_mean_free_path_along_best_axis_1e-16_ohm_m2": 17.6, "resistivity_times_mean_free_path_along_worst_axis_1e-16_ohm_m2": 31.7}, "structure": {"cell": {"a": 4.109, "c": 21.525}, "sites": [["Y", "3a", 0, 0, 0], ["Y", "3a", 0, 0, 0.1952], ["Rh", "3a", 0, 0, 0.5953], ["Te", "3a", 0, 0, 0.4319]], "relaxed_in": "r²SCAN+rVV10", "starting_structure": "a calculated one from the Alexandria database"}, "ground_state": {"method": "r²SCAN+rVV10", "program": "dft", "energy_above_hull_meV_per_atom": 105, "magnetic_order": "none"}, "notes_on_the_results": {"notes": ["The plasma frequency is 3.35 eV in the ab plane and 3.06 along c, with a root mean square of 3.26. On their own k-mesh, these sums have 0.63 states per eV and atom at the Fermi level.", "The resistivity times λ is 17.6 × 10⁻¹⁶ Ω m² in the ab plane and 31.7 along c, with a harmonic mean of 20.7."]}, "run_times": {"this_property": ["r²SCAN+rVV10 single point with band energies, 2 runs (4 atoms, 500 k-points): 13 s (bands at 98 k-points) and 16 s (bands at 213 k-points) on 4 vCPUs (Intel Xeon).", "r²SCAN+rVV10 single point with band energies (4 atoms, 500 k-points, bands at 320 k-points): 10 s on 16 vCPUs (Intel Xeon).", "BoltzTraP2, band interpolation and Boltzmann transport, 2 runs (4 atoms, 1 band): 4 s (98 irreducible k-points) and 4 s (213 irreducible k-points) on 4 vCPUs (AMD EPYC).", "Together these used 5.1 vCPU-minutes."]}}